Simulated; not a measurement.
{"formula": "Ba3In2P4", "space_group": "C2/c", "property": "vacancy", "of": {"defect": "In vacancy", "charge": 0}, "method": {"name": "r²SCAN+rVV10 supercell, relaxed in a fixed cell", "program": "dft", "known_error": "In 25 pure metals the vacancy's energy was 0.3 eV from the measured one on average and up to 1.1 eV off, and five vacancies other than O's in compounds with a gap were 0.2 to 1.1 eV too low; no alloy or metallic compound was checked, and of magnetic compounds only two oxides, whose O vacancies were 0.3 and 0.9 eV too high."}, "notes": ["It is in a supercell of 72 atoms that repeats every 13.0 Å.", "In the compound the chemical potential of In is at most its element's, and wherever it is lower, the vacancy costs less by as much.", "Only the neutral defect was calculated, though in a crystal with a gap a charged one may cost less.", "The remaining notes are on the crystal's structure and ground state.", "The gap in r²SCAN+rVV10 is typically 20 to 30% too narrow, by our tests."], "caution": "The crystal's structure or ground state is in some doubt; see the notes after the results.", "structure": {"cell": {"a": 14.012, "b": 10.871, "c": 7.07, "beta": 90.14}, "sites": [["Ba", "4e", 0, 0.0989, 0.25], ["Ba", "8f", 0.1225, 0.3705, 0.5438], ["In", "8f", 0.2037, 0.1224, 0.9158], ["P", "8f", 0.1162, 0.3253, 0.027], ["P", "8f", 0.1581, 0.0854, 0.568]], "relaxed_in": "r²SCAN+rVV10", "starting_structure": "a calculated one from the Materials Project"}, "values": {"formation_energy_with_its_atom_put_in_its_element_eV": 2.82, "the_same_with_no_atom_moved_eV": 4.35, "element_as": "fcc In (space group Fm-3m)", "change_of_net_moment_muB": 1.0}, "ground_state": {"method": "r²SCAN+rVV10", "program": "dft", "energy_above_hull_meV_per_atom": 0, "magnetic_order": "none"}, "notes_on_the_results": {"notes": ["Relaxing moves the nearest atoms: 4 P by between 1.88 Å inwards and 0.65 Å outwards. The distances that shorten by 0.4 Å or more, to under 3.6 Å, are 1 Ba–P from 3.69 to 3.28 Å, 1 P–P from 3.99 to 2.22 Å and 1 P–P from 4.30 to 2.25 Å.", "The crystal's gap in r²SCAN+rVV10 is 1.48 eV, and the vacancy leaves 1.0 empty states in it, about 0.8 eV above the valence band. Its filled levels lie up to about 0.2 eV above the valence band.", "A learned potential (PET-OMat) gave DFT its first guess. It also pushed the atoms around this vacancy to look for other minima, and the lowest that it reached in that way led DFT to the form that counts. Such a search can miss a still lower one. Eight further starting structures for DFT had a new bond between two of the vacancy's anions, or one anion moved into the empty site. Those gave no clearly lower form. Also relaxed: the same site from a starting structure with an anion in the empty site, 0.27 eV higher (its largest move is P's 2.28 Å, its shortest new contact is P–P at 2.23 Å and its highest filled level lies about 0.4 eV above the valence band); the same site from its first guess, 0.53 eV higher (its largest move is P's 1.61 Å and its shortest new contact is P–P at 2.24 Å); the same site from a starting structure with an anion in the empty site, 0.54 eV higher (its largest move is P's 2.61 Å, its shortest new contact is P–P at 2.23 Å and its highest filled level lies about 0.4 eV above the valence band); the same site from a starting structure with an anion in the empty site, 0.64 eV higher; the same site from a starting structure with bonded anions, 1.00 eV higher; the same site from a starting structure with bonded anions, 1.03 eV higher.", "The remaining notes are on the crystal's structure and ground state.", "Learned potentials relaxed some other structures of this formula and put them higher, and DFT didn't calculate them, so one may still be lower."]}, "run_times": {"this_property": ["The learned potential PET-OMat, relaxations of a supercell with a vacancy (71 atoms, 1 defect position): 68 s on 16 vCPUs (AMD EPYC).", "r²SCAN+rVV10 relaxation in a fixed cell, 22 runs (3 k-points): from 30 s (71 atoms, spin-polarised, 4 steps) to 2.5 min (71 atoms, 24 steps) on 16 vCPUs (AMD EPYC), summing to 23 min.", "r²SCAN+rVV10 single point, 24 runs (71 atoms, spin-polarised): from 30 s (3 k-points) to 66 s (8 k-points) on 16 vCPUs (AMD EPYC), summing to 15 min.", "r²SCAN+rVV10 single point, 2 runs (18 atoms): 12 s (12 k-points) and 18 s (32 k-points) on 4 vCPUs (AMD EPYC).", "Together these used 11 vCPU-hours.", "Its runs, timed or not, include those on the perfect crystal, but not any shared ones behind its element's energy."]}}